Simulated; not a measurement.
{"formula": "Rb2Tm2PuS6", "space_group": "C2/m", "property": "relaxed structure and formation energy", "method": {"name": "r²SCAN+rVV10", "program": "our DFT code", "known_error": "On compounds of Pa to Cm in our tests, with or without rVV10, it missed over 50 measured formation enthalpies by 0.07 to 0.08 eV per atom and 147 volumes by 2.2% on average."}, "notes": ["A learned potential took the relaxation's first steps, and DFT finished it. No distortion of lower symmetry was looked for, except any that an order of spins or orbitals brings, so the crystal may be unstable against one.", "The hull is built from a list of measured and predicted phases of these elements, in the same method. Most of those were relaxed by a learned potential and then loosely by DFT, which in a few left the potential's cell as it was.", "The density takes Pu's mass number as 244.", "A label such as S1 counts that element's sites, in the structure's order.", "Our list of phases has no other structure of this formula, so none was compared.", "Tm is calculated as trivalent, with its 4f electrons held in the core, so their moment and levels are left out. Its PAW file is pslibrary's, regenerated with an added f projector that was set by agreement with VASP.", "Holding 4f in the core leaves false steps in formation energy from one lanthanide to the next. The energy above the hull mostly cancels these steps. A frozen 4f shell overstates the lanthanides' contraction. In our r²SCAN tests against measured cells, insulators' volumes were typically 2% too large with Pr or Nd and 1 to 2% too small with Dy to Tm, against 0.5% too large with Y, La or Lu. Tm's empty 4f level may really lie below the conduction band, and narrow the gap.", "A partly filled 5f shell has several states in r²SCAN, and a calculation can end in one that is up to 0.1 eV per atom above the lowest, with another gap and another ranking of the magnetic orders.", "The moments on plutonium are the spins alone, without the orbital moment, which opposes the spin and is usually as large or larger. The real moments on plutonium, and their order, may be quite different, or they may vanish.", "Plutonium has no stable isotope, so this crystal is radioactive.", "r²SCAN+rVV10 can choose the wrong magnetic order, or give one to a crystal that really has none."], "caution": "Some of these results are doubtful; see the notes after them.", "values": {"formation_energy_eV_per_atom": -2.072, "energy_above_hull_meV_per_atom": 18, "band_gap_eV": 0.89, "gap_is_direct": false, "least_direct_gap_eV": 0.93, "density_g_per_cm3": 5.0, "volume_Å3_per_atom": 28.52, "magnetic_order_without_4f_moments": "antiferromagnetic", "kind_of_order_is_decided_in_this_method": true, "net_moment_without_4f_moments_μB_per_formula_unit": 0.0, "dimensions_of_bonding": 3, "is_polar": false, "nearest_neighbours_Å": {"Pu–S": 2.69, "Tm–S": 2.7, "Rb–S": 3.32}, "neighbours": {"Rb": "6 S (2 at 3.32 and 4 at 3.33 Å)", "Tm": "6 S (2 at 2.70 and 4 at 2.71 Å) [TmS₆ octahedron, angles 86 to 94°]", "Pu": "6 S (2 at 2.69 and 4 at 2.70 Å) [PuS₆ octahedron, angles 85 to 95°]", "S1": "1 Pu at 2.69 Å, 2 Tm at 2.71 Å and 2 Rb at 3.33 Å", "S2": "2 Tm at 2.70 and 2.71 Å, 1 Pu at 2.70 Å and 2 Rb at 3.32 and 3.33 Å"}, "shortest_distances_of_other_pairs_Å": {"Rb–Rb": 3.93, "Tm–Pu": 3.94, "Tm–Tm": 3.95}, "lowest_mixture_of_other_formulas": [{"formula": "RbTmS2", "space_group": "R-3m", "share_of_atoms": 0.67, "formation_energy_eV_per_atom": -2.182, "structure_is_from": "the Materials Project"}, {"formula": "Pu3S5", "space_group": "Pnma", "share_of_atoms": 0.153, "formation_energy_eV_per_atom": -2.043, "structure_is_by_analogy": true}, {"formula": "RbPu2S6", "space_group": "Immm", "share_of_atoms": 0.129, "formation_energy_eV_per_atom": -1.566, "structure_is_by_analogy": true}, {"formula": "Tm3PuS6", "space_group": "P2_1/m", "share_of_atoms": 0.048, "formation_energy_eV_per_atom": -2.365, "structure_is_by_analogy": true}], "energy_above_that_mixture_meV_per_atom": 18}, "structure": {"cell": {"a": 6.822, "b": 11.881, "c": 8.082, "beta": 106.67}, "sites": [["Rb", "4g", 0, 0.1679, 0], ["Tm", "4h", 0, 0.3335, 0.5], ["Pu", "2c", 0, 0, 0.5], ["S", "4i", 0.2685, 0, 0.3127], ["S", "8j", 0.2282, 0.167, 0.6869]], "relaxed_in": "r²SCAN+rVV10", "before_relaxation": {"source": "a calculated one from the Alexandria database", "space_group": "C2/m", "cell": {"a": 6.894, "b": 11.942, "c": 8.206, "beta": 106.52}, "sites": [["Rb", "4g", 0, 0.1682, 0], ["Tm", "4h", 0, 0.3335, 0.5], ["Pu", "2c", 0, 0, 0.5], ["S", "4i", 0.2671, 0, 0.3156], ["S", "8j", 0.227, 0.166, 0.6846]]}}, "notes_on_the_results": {"notes": ["Through its 6 S, Tm shares edges with 3 Tm and 3 Pu. Through its 6 S, Pu shares edges with 6 Tm. That count leaves out Rb.", "The formation energy is relative to bcc Rb, hcp Tm (taken without spin, though weak 5d moments would lower that metal by about 25 meV per atom in r²SCAN with 4f frozen), distorted δ-Pu (not its usual form, antiferromagnetic in r²SCAN+rVV10, unlike the real metal) and orthorhombic S₈.", "In its magnetic order, a distortion strains the crystal by up to 0.4% and shifts atoms by up to 0.01 Å, which is averaged out in the structure that is given.", "Its gap is called direct or indirect in the zone of the magnetic cell, which is twice as large as the crystal's primitive cell and folds its bands. r²SCAN puts the filled 5f levels of plutonium too high and the empty ones too low, so the real gap may be much wider than r²SCAN's.", "A further run with spin–orbit coupling gave no result, since in it the electrons did not reach self-consistency."]}, "run_times": {"relaxation_and_ground_state": ["The learned potential PET-OMat, first guess at the structure, which DFT may not use (11 atoms): 13 s on 4 vCPUs (AMD EPYC).", "Our DFT code, r²SCAN+rVV10 single point, 4 runs (11 atoms, spin-polarised): from 49 s (48 k-points, light settings) to 2.2 min (30 k-points) on 4 vCPUs (Intel Xeon), summing to 4.8 min.", "Our DFT code, r²SCAN+rVV10 single point, 11 runs (spin-polarised): from 19 s (11 atoms, 4×4×4 k-mesh, light settings) to 5.6 min (22 atoms, 90 k-points) on 16 vCPUs (Intel Xeon), summing to 14 min.", "Our DFT code, r²SCAN+rVV10 relaxation, 2 runs (spin-polarised): 1.7 min (11 atoms, 63 k-points, 6 steps) and 12 min (22 atoms, 45 k-points, 4 steps) on 16 vCPUs (Intel Xeon).", "Our DFT code, r²SCAN+rVV10 single point with band energies, 2 runs (22 atoms, 90 k-points, spin-polarised): 6.2 min (bands at 22 k-points) and 7.8 min (bands at 101 k-points) on 16 vCPUs (Intel Xeon)."]}}